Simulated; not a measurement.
{"formula": "LiCuGa2Se4", "space_group": "I-42m", "property": "band gap", "method": {"name": "HSE06, without phonons or spin–orbit coupling, but for the values that name the coupling", "program": "dft", "known_error": "In our tests on 80 compounds of Cu or Ag, HSE06 missed the measured gap by 0.35 eV on average, and was usually too narrow."}, "values": {"band_gap_eV": 1.59, "gap_type": "direct", "valence_top_at": "Γ", "conduction_bottom_at": "Γ", "least_direct_gap_eV": 1.59, "band_gap_with_spin_orbit_eV": 1.53}, "structure": {"cell": {"a": 5.542, "c": 11.623}, "sites": [["Li", "2a", 0, 0, 0], ["Cu", "2b", 0, 0, 0.5], ["Ga", "4d", 0, 0.5, 0.25], ["Se", "8i", 0.2447, 0.2447, 0.3744]], "relaxed_in": "r²SCAN", "starting_structure": "a calculated one from the Alexandria database"}, "ground_state": {"method": "r²SCAN", "program": "dft", "energy_above_hull_meV_per_atom": 20, "band_gap_eV": 0.89, "magnetic_order": "none"}, "notes_on_the_results": {"notes": ["The gap with spin–orbit coupling is HSE06's, less the 0.06 eV that the coupling takes from the gap in r²SCAN on this structure."]}, "run_times": {"this_property": ["HSE06 single point with band energies (8 atoms, 75 k-points, bands at 3 k-points): 17 s on 16 vCPUs (Intel Xeon).", "r²SCAN+SOC single point with band energies (8 atoms, 75 k-points, with a search for the band edges over many further k-points): 28 s on 16 vCPUs (Intel Xeon).", "Together these used 12 vCPU-minutes.", "Of these, the runs added for a study of the band edges with spin–orbit coupling (methods run: r²SCAN+SOC) used 7.5 vCPU-minutes.", "A calculation may also rest on runs that weren't added for it."]}}